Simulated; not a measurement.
{"formula": "RuAl4", "space_group": "Cm", "property": "Mössbauer parameters", "of": {"nucleus": "99Ru"}, "method": {"name": "r²SCAN", "program": "dft", "known_error": "In our tests its isomer shifts missed 11 measured ones by 0.06 mm/s on average, of a range of 1.9."}, "notes": ["The parameters are for atoms at rest. Velocities are for the γ ray of 89.4 keV. The coupling is eQVzz, for the excited level's tabulated quadrupole moment Q of +231 mb (Stone, IAEA, INDC(NDS)-0833, 2021). A site's number counts its element's sites in the structure's order.", "The isomer shift is against Ru metal, from the density at the nucleus by a straight line that is fitted to the measured shifts of 11 sites. Four of those are complex ions, which we calculated in salts of our own choice. We haven't compared this nucleus's calculated couplings with measured ones."], "values": {"sites": {"Ru1": {"isomer_shift_mm_per_s": -0.43, "quadrupole_coupling_mm_per_s": -0.28, "Vzz_1e21_V_per_m2": -3.55, "asymmetry": 0.46, "Vzz_axis": "towards a neighbouring Al"}, "Ru2": {"isomer_shift_mm_per_s": -0.43, "quadrupole_coupling_mm_per_s": 0.29, "Vzz_1e21_V_per_m2": 3.77, "asymmetry": 0.71, "Vzz_axis": "at 85° to its shortest bond (to Al)"}}, "mean_isomer_shift_mm_per_s": -0.43}, "structure": {"cell": {"a": 5.109, "b": 17.679, "c": 5.03, "beta": 100.52}, "sites": [["Ru", "2a", 0, 0, 0], ["Ru", "4b", 0.1458, 0.3574, 0.6659], ["Al", "2a", 0.493, 0, 0.8556], ["Al", "2a", 0.8385, 0, 0.4851], ["Al", "4b", 0.1543, 0.1195, 0.7792], ["Al", "4b", 0.2798, 0.228, 0.3994], ["Al", "4b", 0.3095, 0.3727, 0.1887], ["Al", "4b", 0.3295, 0.0739, 0.3202], ["Al", "4b", 0.4559, 0.2481, 0.9237]], "relaxed_in": "r²SCAN", "starting_structure": "a guess, made by putting other elements into another crystal's structure, and relaxing or resizing it with learned potentials"}, "ground_state": {"method": "r²SCAN", "program": "dft", "energy_above_hull_meV_per_atom": 47, "magnetic_order": "none"}, "notes_on_the_results": {"notes": ["By Löwdin's projections, Ru1's d orbitals hold 7.73 electrons, and dxy + dx²−y² − (dxz + dyz)/2 − dz² is −0.01, with z along the axis of Vzz; Ru2's d orbitals hold 7.68 electrons, and dxy + dx²−y² − (dxz + dyz)/2 − dz² is +0.02, with z along the axis of Vzz. These counts move charge from anions to cations, so they compare only between sites with like neighbours, and to about 0.03 electron. A positive imbalance makes Vzz more positive, but uneven p orbitals, which aren't counted, often outweigh it."]}, "run_times": {"this_property": ["r²SCAN single point with electric field gradients, 2 runs (15 atoms): 17 s (448 k-points) and 26 s (880 k-points) on 16 vCPUs (AMD EPYC).", "r²SCAN single point (15 atoms, 448 k-points): 22 s on 16 vCPUs (AMD EPYC).", "Together these used 17 vCPU-minutes."]}}